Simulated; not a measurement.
{"formula": "Na3YBi2Se6", "space_group": "C2/m", "property": "relaxed structure and formation energy", "method": {"name": "r²SCAN+rVV10", "program": "dft"}, "notes": ["A learned potential took the relaxation's first steps, and DFT finished it. No distortion of lower symmetry was looked for, except any that an order of spins or orbitals brings, so the crystal may be unstable against one.", "The values with spin–orbit coupling rest on a further run, with no atom moved. All the others leave it out. In our tests on four compounds of Pb, formation energies lay 0.12 eV per atom below measured enthalpies on average without the coupling, and 0.03 below with it.", "The hull is built from a list of measured and predicted phases of these elements, in the same method. Most of those were relaxed by a learned potential and then loosely by DFT, which in a few left the potential's cell as it was.", "In our tests the cohesive energies of 22 transition metals missed by 0.4 eV per atom on average, and a compound carries its elements' errors in proportion.", "Without spin–orbit coupling, which lowers free atoms of Tl, Pb, Bi and Po, the cohesive energy is too high.", "A label such as Na1 counts that element's sites, in the structure's order.", "The formation energy is relative to bcc Na, hcp Y (ferromagnetic in r²SCAN+rVV10, unlike the real metal; the moments lower that metal by about 40 meV per Y atom), rhombohedral Bi and trigonal Se.", "Our list of phases has no other structure of this formula, so none was compared.", "Without spin–orbit coupling, the gap in r²SCAN+rVV10 of a compound of Pb, Bi or Po can be far wider than the real one, as it is in PbTe and Bi₂Te₃.", "With spin–orbit coupling a gap in r²SCAN+rVV10 is usually too narrow, so it needn't be nearer the real one than the gap without."], "structure": {"cell": {"a": 7.217, "b": 12.501, "c": 7.323, "beta": 109.16}, "sites": [["Na", "2a", 0, 0, 0], ["Na", "4g", 0, 0.3284, 0], ["Y", "2d", 0, 0.5, 0.5], ["Bi", "4h", 0, 0.1659, 0.5], ["Se", "4i", 0.2529, 0, 0.7397], ["Se", "8j", 0.2428, 0.3365, 0.7381]], "relaxed_in": "r²SCAN+rVV10", "before_relaxation": {"source": "a calculated one from the Alexandria database", "space_group": "C2/m", "cell": {"a": 7.299, "b": 12.648, "c": 7.468, "beta": 109.03}, "sites": [["Na", "2a", 0, 0, 0], ["Na", "4g", 0, 0.3277, 0], ["Y", "2d", 0, 0.5, 0.5], ["Bi", "4h", 0, 0.1659, 0.5], ["Se", "4i", 0.252, 0, 0.7357], ["Se", "8j", 0.2414, 0.3367, 0.7343]]}}, "values": {"formation_energy_eV_per_atom": -1.235, "energy_above_hull_meV_per_atom": 2, "cohesive_energy_eV_per_atom": 3.66, "band_gap_eV": 2.12, "gap_is_direct": false, "least_direct_gap_eV": 2.37, "density_g_per_cm3": 5.59, "volume_Å3_per_atom": 26.0, "magnetic_order": "none", "formation_energy_with_spin_orbit_eV_per_atom": -1.182, "band_gap_with_spin_orbit_eV": 1.51, "least_direct_gap_with_spin_orbit_eV": 1.76, "dimensions_of_bonding": 3, "is_polar": false, "nearest_neighbours_Å": {"Y–Se": 2.88, "Bi–Se": 2.93, "Na–Se": 2.99}, "neighbours": {"Na1": "6 Se (4 at 2.99 and 2 at 3.04 Å) [NaSe₆ octahedron, angles 86 to 94°]", "Na2": "6 Se (2 at 2.99, 2 at 3.01 and 2 at 3.03 Å) [NaSe₆ octahedron, angles 85 to 94°]", "Y": "6 Se at 2.88 Å [YSe₆ octahedron]", "Bi": "6 Se (4 at 2.93 and 2 at 2.94 Å) [BiSe₆ octahedron]", "Se1": "1 Y at 2.88 Å, 2 Bi at 2.93 Å and 3 Na (2 at 3.03 and 1 at 3.04 Å)", "Se2": "1 Y at 2.88 Å, 2 Bi at 2.93 and 2.94 Å and 3 Na (2 at 2.99 and 1 at 3.01 Å)"}, "lowest_mixture_of_other_formulas": [{"formula": "NaBiSe2", "space_group": "R-3m", "share_of_atoms": 0.667, "formation_energy_eV_per_atom": -0.859, "structure_is_from": "the Materials Project"}, {"formula": "NaYSe2", "space_group": "R-3m", "share_of_atoms": 0.333, "formation_energy_eV_per_atom": -1.995, "structure_is_from": "the Materials Project"}], "energy_above_that_mixture_meV_per_atom": 2}, "notes_on_the_results": {"notes": ["Through its 6 Se, each Na shares edges with 6 Na, 2 Y and 4 Bi, and corners with 2 Y and 4 Bi. Through its 6 Se, Y shares edges with 6 Na and 6 Bi, and corners with 6 Na. Through its 6 Se, Bi shares edges with 6 Na, 3 Y and 3 Bi, and corners with 6 Na.", "No moments survive from a start with parallel spins.", "The band gap is indirect, from the zone-boundary point k = (0, 1, 0) to a point near k = (0.01, 0, 0.33). The least direct gap lies at the zone-boundary point k = (0, 0, 0.5). Here k is in the reciprocal axes of the conventional cell."], "on_the_method": {"known_error": "On compounds with a large volume per atom in our tests, it missed measured formation enthalpies by 0.06 eV per atom and volumes by 1.7% on average. Its competing phases and elements may have used any of our builds. Put on one zero, their energies agreed within 0.13 meV per atom in nine of ten, but about one magnetic run in fifty ended in another state."}}, "run_times": {"relaxation_and_ground_state": ["The learned potential PET-MAD, first guess at the structure, which DFT may not use (12 atoms): 12 s on 4 vCPUs (AMD EPYC).", "r²SCAN+rVV10 single point, 2 runs (12 atoms): 7 s (3×3×3 k-mesh) and 17 s (40 k-points, spin-polarised) on 4 vCPUs (Intel Xeon).", "r²SCAN+rVV10 single point (12 atoms, 5×5×5 k-mesh): 4 s on 16 vCPUs (AMD EPYC).", "r²SCAN+rVV10 relaxation (12 atoms, 40 k-points, 5 steps): 8 s on 16 vCPUs (Intel Xeon).", "r²SCAN+rVV10 single point with band energies (12 atoms, 36 k-points, bands at 80 k-points): 8 s on 16 vCPUs (Intel Xeon).", "r²SCAN+rVV10 single point with band energies (12 atoms, 36 k-points, bands at 22 k-points): 14 s on 4 vCPUs (Intel Xeon).", "r²SCAN+rVV10+SOC single point with band energies, 2 runs (12 atoms, 3×3×3 k-mesh): 6 s (bands at 11 k-points) and 7 s (with a search for the band edges over many further k-points) on 16 vCPUs (AMD EPYC).", "Together these used 12 vCPU-minutes."]}}